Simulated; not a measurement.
{"formula": "Ba2Cu3O4Cl2", "space_group": "I4/mmm", "property": "relaxed structure and ground state", "method": {"name": "r²SCAN+D4", "program": "dft", "in_general": "The crystal is relaxed with density functional theory in a plane-wave PAW code, using r²SCAN+D4, with spin. That is r²SCAN, a meta-GGA functional, with the D4 correction for dispersion forces. DFT starts from a learned potential's guess (PET-MAD or PET-OMat) where that lies near the starting structure, and from the starting structure too where the guess goes far. A few collinear magnetic orders are tried wherever a moment survives, and the relaxation keeps the starting symmetry unless such an order lowers it. All this is at 0 K, for perfectly ordered crystals, without zero-point energy, spin–orbit coupling or a Hubbard U. D4 adds an attraction between pairs of atoms, whose strength goes by their elements, their numbers of neighbours and their estimated charges, and a term for triples. For many elements the pairs' strength can change abruptly with the number of neighbours, which put steps of up to 40 meV per atom in the energies of their measured crystals as we scaled the cells. Such steps turned up with Be, Na, Mg, K, Ca, Cr, Mn, Fe, Co, Ni, Rb, Sr, Tc, Ru, Pd, In, Sn, Cs, Ba, Eu, Re, Os, Tl and Pb, though seldom with some of them. Smaller ones, of up to about 7 meV per atom, also turned up with some of the other elements, most often Mo and W.", "caveats": ["The ground state's runs didn't search the filling of the open d or f shell, so a state of lower energy, perhaps with a gap, may have been missed."]}, "notes": ["The dispersion term of r²SCAN+D4 can change abruptly with an atom's number of neighbours. As we scaled measured crystals' cells, this put steps of up to 10 meV per atom in the energies of some with Ba. We didn't check this crystal or its elements' references for such a step. One could make its cell and energy wrong."], "structure": {"cell": {"a": 5.492, "c": 13.949}, "sites": [["Ba", "4e", 0, 0, 0.3613], ["Cu", "2a", 0, 0, 0], ["Cu", "4c", 0, 0.5, 0], ["O", "8h", 0.2475, 0.2475, 0], ["Cl", "4d", 0, 0.5, 0.25]], "relaxed_in": "r²SCAN+D4", "starting_structure": "a measured one from the Crystallography Open Database", "before_relaxation": {"space_group": "I4/mmm", "cell": {"a": 5.517, "c": 13.808}, "sites": [["Ba", "4e", 0, 0, 0.36], ["Cu", "2a", 0, 0, 0], ["Cu", "4c", 0, 0.5, 0], ["O", "8h", 0.25, 0.25, 0], ["Cl", "4d", 0, 0.5, 0.25]]}}, "values": {"volume_Å3_per_atom": 19.12, "density_g_per_cm3": 4.74, "formation_energy_eV_per_atom": -1.791, "band_gap_eV": 0.0, "magnetic_order": "ferrimagnetic", "net_spin_moment_μB_per_formula_unit": 0.97, "largest_atomic_spin_moment_μB": 0.63}, "measured": ["Measured at an unlisted temperature: a = 5.517 Å and c = 13.808 Å (Kipka and Müller-Buschbaum, Zeitschrift für anorganische und allgemeine Chemie, 1976; COD 2002172). The relaxed volume is 0.1% larger. In the measured cell, the relaxed fractional coordinates put every atom within 0.02 Å of its measured place."], "notes_on_the_results": {"notes": ["Relaxed Ba₂Cu₃O₄Cl₂: space group I4/mmm, 11 atoms in the primitive cell, 19.12 Å³ per atom, 4.74 g/cm³", "Neighbours: Ba has 4 O at 2.76 Å and 4 Cl at 3.15 Å. Cu1 has 4 O at 1.92 Å [CuO₄ square]. Cu2 has 4 O at 1.94 Å [CuO₄ square]. O has 3 Cu (1 at 1.92 and 2 at 1.94 Å) and 2 Ba at 2.76 Å. Cl has 4 Ba at 3.15 Å. The shortest Cu–Cu distance is 2.75 Å, Ba–Cu 3.36 Å and Ba–Ba 3.87 Å.", "Formation energy: −1.791 eV per atom, from bcc Ba (space group Im-3m), fcc Cu (space group Fm-3m), O₂ molecules and Cl₂ molecules.", "Magnetism: undecided, since the lowest states are too close to rank with confidence. One has opposed spins and no net moment, and the results here are for another, which is ferrimagnetic, with a net moment of 0.97 μB per formula unit (μ₀M = 0.053 T). Spins are opposed in half of the Cu1–Cu2 pairs at 2.75 Å and in all of the Cu2–Cu2 pairs at 3.88 Å. The pairs that O bridges at over 140° are Cu–O–Cu at 3.88 Å (179°), all opposed. The moments within atomic spheres, whose radii are about 0.4 of each atom's shortest bond and so grow with it, are Cu1 0.63, Cu2 ±0.50, O 0.08 μB.", "This is the lowest state found from 13 collinear starts. On the structure relaxed from parallel spins, rougher runs with fewer k-points give the states these energies in meV per Cu, by the share of pairs that are opposed: half of Cu1–Cu2 at 2.74 Å, all of Cu2–Cu2 at 3.88 Å and none at 7.01 Å, −40; this order (half of Cu1–Cu2 at 2.74 Å, all of Cu2–Cu2 at 3.88 Å and all at 7.01 Å), −40; parallel (0.6 μB on only 1/3 of the Cu), 0. With each relaxed and with the full k-points, this state lies 46 meV per Cu below parallel spins. The list leaves out further states, from 0.0 up.", "Band gap (r²SCAN+D4): none, as the valence and conduction bands overlap, by at least 0.14 eV. The density of states at the Fermi level, averaged over about 0.1 eV, is 0.11 per eV per atom. Its spin polarisation is 52%, in favour of the majority spin. It is on the verge of being a half-metal, and isn't counted as one: the minority spin has a gap of 0.58 eV, with the Fermi level within 0.05 eV of its upper edge."]}, "run_times": {"this_calculation": ["r²SCAN+D4 single point, 13 runs: from 6 s (11 atoms, 100 k-points, light settings) to 23 s (22 atoms, 50 k-points, spin-polarised, light settings) on 4 vCPUs (AMD EPYC), summing to 2.6 min.", "r²SCAN+D4 single point, 6 runs (spin-polarised): from 12 s (11 atoms, 512 k-points) to 70 s (22 atoms, 64 k-points, light settings) on 16 vCPUs, summing to 3.1 min.", "r²SCAN+D4 relaxation, 3 runs (spin-polarised, 5 steps): from 21 s to 31 s (both of those: 11 atoms, 200 k-points) on 16 vCPUs, summing to 76 s.", "r²SCAN+D4 single point with band energies, 4 runs (11 atoms, 512 k-points, spin-polarised): from 16 s (bands at 9 k-points) to 28 s (bands at 184 k-points) on 16 vCPUs (AMD EPYC), summing to 78 s.", "Together these used 1.7 vCPU-hours."]}}